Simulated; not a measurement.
{"formula": "Ca2MgPd3Sb4", "space_group": "P-4m2", "property": "orbital make-up of the electronic states", "method": {"name": "r²SCAN, with Löwdin's projections of the states", "program": "our DFT code", "known_error": "In our tests on 61 crystals, our DFT code and VASP agreed within 0.05 eV on a centre and 1 point on a share nine times in ten, but another choice of orbitals often changes a share by 10 to 60% of itself, and typically moves a centre by 0.1 eV, or by 0.3 for an early metal's d and 0.7 for a metal's p."}, "notes": ["Our DFT code projects the states on free atoms' orbitals, made orthogonal by Löwdin's method, and our own script averages over energy, so counts and shares are approximate.", "A shell's centre is the mean energy of the middle 80% of its filled states, over all its element's atoms, and its marks are the means around their 10% and 90% points. Its count includes its share of the bonds, so a formally empty shell has one too.", "Energies are from the Fermi level, and states are counted down to −12 eV, or −17 for Sb 5s and Sb 5p. A shell may have gaps between its marks, so its centre is a mean and needn't be a level. Weight in a distant band can pull a mark far out, and the centre too.", "Densities of states are of both spins, and are converged to about 5%, except beside narrow peaks and in dips. Those at the Fermi level are averaged over about 0.1 eV, so beside a steep edge they take in its tail.", "The rest of the states lies in shells that aren't named, such as most elements' outer s, or in no orbital, as between the atoms. Most metals' empty p shells aren't projected on, so their neighbours' counts and shares take in part of that weight.", "The empty d shell of Ca is projected on for the shares, and not for the counts.", "The d shell of Ca is wide enough to take in part of the neighbours' states, so its weight at the Fermi level can be too high.", "These states are calculated without spin–orbit coupling, which would split Sb 5p."], "values": {"filled_shells": {"Pd 4d": {"electrons_per_atom": 9.5, "centre_eV": -3.2, "lower_mark_eV": -4.7, "upper_mark_eV": -1.5}, "Sb 5s": {"electrons_per_atom": 1.7, "centre_eV": -9.61, "lower_mark_eV": -11.6, "upper_mark_eV": -3.7}, "Sb 5p": {"electrons_per_atom": 3.9, "centre_eV": -3.21, "lower_mark_eV": -5.9, "upper_mark_eV": -0.7}}, "states_at_the_fermi_level_per_eV_per_atom": 0.39, "mean_states_per_eV_per_atom_in_ranges_from_the_fermi_level": {"−1.5 to 0 eV": 0.53, "−0.3 to 0 eV": 0.37, "0 to 0.3 eV": 0.33, "0 to 1.5 eV": 0.21}, "shares_at_the_fermi_level_percent": {"Sb 5p": 49, "Pd 4d": 27, "Ca 3d": 10, "Sb 5s": 6, "the rest": 8}, "states_at_the_fermi_level_per_eV_per_atom_of_its_element": {"Ca 3d": 0.19, "Pd 4d": 0.35, "Sb 5s": 0.058, "Sb 5p": 0.47}}, "structure": {"cell": {"a": 4.413, "c": 11.905}, "sites": [["Ca", "2g", 0, 0.5, 0.2498], ["Mg", "1a", 0, 0, 0], ["Pd", "1b", 0.5, 0.5, 0], ["Pd", "2g", 0, 0.5, 0.6345], ["Sb", "1c", 0.5, 0.5, 0.5], ["Sb", "1d", 0, 0, 0.5], ["Sb", "2g", 0, 0.5, 0.8549]], "relaxed_in": "r²SCAN", "starting_structure": "a calculated one from the Alexandria database"}, "ground_state": {"method": "r²SCAN", "program": "our DFT code", "energy_above_hull_meV_per_atom": 69, "magnetic_order": "none"}, "notes_on_the_results": {"notes": ["Within 1.5 eV of the Fermi level the density of states, per eV and atom and averaged over about 0.1 eV, is highest (0.75) at −1.20 eV. Within 1.5 eV of the Fermi level it is lowest (0.13) at +1.25 eV."]}, "run_times": {"this_property": ["Our DFT code, r²SCAN single point with density of states, 2 runs (10 atoms, 192 k-points, 1,350-point k-mesh for the density of states): 23 to 31 s each on 16 vCPUs (AMD EPYC).", "Of these, the runs added for the analysis of the shells (methods run: r²SCAN) used 8.3 vCPU-minutes.", "Of these, the runs added for the analysis of the Fermi level (methods run: r²SCAN) used 6.1 vCPU-minutes.", "A calculation may also rest on runs that weren't added for it."]}}